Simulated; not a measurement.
{"formula": "Y3MoO7", "space_group": "C222_1", "property": "surface energy and band edges", "of": {"face": "(0 1 1)", "termination": "O, with 2 O at 0.14 Å beneath it as cut"}, "method": {"name": "r²SCAN+U (U = 2.7 eV on Mo) on a slab", "program": "dft"}, "notes": ["Those differ slightly, which adds to the error of any difference between the runs, and can by itself fail a check.", "The cut breaks 12.6 Y–O (2.28 to 2.39 Å) and 2.1 Mo–O (2.00 Å) bonds per nm², for the two new faces together.", "In the slab, the orbitals that have a U started from the crystal's own filling. The free atoms were slightly shaken. The outer ions' other fillings weren't searched, and one may lie lower.", "The slab is bare and stoichiometric. A learned potential (PET-OMat) chose its cut and starting positions, from which r²SCAN+U relaxed it, with its middle held.", "The remaining notes are on the crystal's structure and ground state.", "The gap in r²SCAN+U may be too narrow, but a U on Mo or W can also open a gap in a crystal that is really a metal.", "r²SCAN+U can choose the wrong magnetic order, or give one to a crystal that really has none.", "A U can give moments to a compound with one d electron that really has none, as it does the metal SrVO₃, and VO₂, whose ions really pair."], "caution": "Some of these results are doubtful; see the notes after them.", "values": {"surface_energy_J_per_m2": null, "ionisation_energy_eV": null, "electron_affinity_eV": null}, "structure": {"cell": {"a": 7.446, "b": 10.436, "c": 7.406}, "sites": [["Y", "4a", 0.0251, 0, 0], ["Y", "8c", 0.2321, 0.2675, 0.7545], ["Mo", "4a", 0.5017, 0, 0], ["O", "4b", 0, 0.1306, 0.25], ["O", "4b", 0, 0.5727, 0.25], ["O", "4b", 0, 0.8631, 0.25], ["O", "8c", 0.1872, 0.375, 0.0354], ["O", "8c", 0.2026, 0.3782, 0.4736]], "relaxed_in": "r²SCAN+U (U = 2.7 eV on Mo)", "starting_structure": "a calculated one from the Alexandria database", "slab": {"atoms": 88, "thickness_A": 12.1, "surface_cell": {"a": 7.45, "b": 12.8, "gamma": 90.0}}}, "ground_state": {"method": "r²SCAN+U", "program": "dft", "energy_above_hull_meV_per_atom": 1, "magnetic_order": "ferromagnetic", "kind_of_order_is_decided_in_this_method": false}, "notes_on_the_results": {"notes": ["The slab, or the cell that it's set against, may not have kept the crystal's state of spins and orbitals. So its figures are unreliable, and none is given as a value.", "The remaining notes are on the crystal's structure and ground state.", "The magnetic order is undecided, since the lowest states are too close to rank with confidence.", "The gap depends on the order: in r²SCAN+U and on the same k-points, another state, with opposed spins and no net moment, has a gap that is 0.17 eV wider."], "on_the_method": {"known_error": "None applies, since it gives no value."}}, "run_times": {"this_property": ["The learned potential PET-OMat, first guess at the structure, which DFT may not use (22 atoms): 10 s on 4 vCPUs (AMD EPYC).", "The learned potential PET-OMat, screening and relaxations of candidate slabs, 4 runs: from 3.7 min (at most 200 atoms, 1 face) to 11 min (at most 96 atoms, 13 faces) on 16 vCPUs (AMD EPYC), summing to 23 min.", "r²SCAN+U relaxation in a fixed cell, 9 runs (spin-polarised): from 35 s (22 atoms, 48 k-points, 6 steps) to 6.2 min (88 atoms, 6 k-points, cell with vacuum, 12 steps) on 16 vCPUs (AMD EPYC), summing to 20 min.", "r²SCAN+U single point, 3 runs (22 atoms, spin-polarised): from 28 s to 45 s (both of those: 48 k-points) on 4 vCPUs (AMD EPYC), summing to 1.9 min.", "r²SCAN+U single point, 10 runs (spin-polarised): from 19 s (44 atoms, 4 k-points, cell with vacuum) to 7.1 min (66 atoms, 12 k-points, cell with vacuum) on 16 vCPUs (AMD EPYC), summing to 18 min.", "r²SCAN+U single point with band energies, 2 runs (66 atoms, bands at 20 k-points, spin-polarised, cell with vacuum): 3.0 min (20 k-points) and 3.2 min (16 k-points) on 16 vCPUs (AMD EPYC).", "r²SCAN+U single point with band energies (22 atoms, 36 k-points, bands at 1 k-point, spin-polarised): 28 s on 4 vCPUs (AMD EPYC).", "HSE06 single point with band energies (22 atoms, 36 k-points, bands at 1 k-point, spin-polarised): 99 s on 16 vCPUs (AMD EPYC).", "PBEsol+U single point, 2 runs (22 atoms, 8 k-points, spin-polarised): 7 to 8 s each on 4 vCPUs (AMD EPYC).", "PBEsol+U search for the lowest filling of the orbitals (22 atoms, 8 k-points, spin-polarised, light settings): 81 s on 4 vCPUs (AMD EPYC).", "HSE06 single point with band energies (22 atoms, 36 k-points, bands at 1 k-point, spin-polarised): 2.7 min on 16 vCPUs (AMD EPYC).", "HSE06 single point, 2 runs (44 atoms, spin-polarised, cell with vacuum): 16 min (4 k-points) and 43 min (9 k-points) on 16 vCPUs (AMD EPYC).", "Together these used 35 vCPU-hours.", "These runs were for 3 cuts of its faces together."]}}